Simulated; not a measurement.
{"formula": "CuGeO3", "space_group": "R-3", "property": "band gap", "method": {"name": "HSE06, without phonons or spin–orbit coupling", "program": "dft", "known_error": "In our tests on nine magnetic oxides of copper, HSE06's gap was always wider than the measured one, by 1.4 eV on average."}, "notes": ["Whether the gap is direct is judged in the zone of the magnetic cell, which is twice as large as the crystal's primitive cell and folds its bands.", "Excitations within a partly filled d shell can absorb light far below this gap.", "The remaining notes are on the crystal's structure and ground state.", "r²SCAN can choose the wrong magnetic order, or give one to a crystal that really has none."], "caution": "The crystal's structure or ground state is in some doubt; see the notes after the results.", "structure": {"cell": {"a": 14.899, "c": 7.979}, "sites": [["Cu", "18f", 0.0097, 0.4101, 0.4478], ["Ge", "18f", 0.0411, 0.8207, 0.5358], ["O", "18f", 0.0104, 0.7073, 0.4228], ["O", "18f", 0.0472, 0.5475, 0.3737], ["O", "18f", 0.0733, 0.1826, 0.4002]], "relaxed_in": "r²SCAN", "starting_structure": "a calculated one from the Materials Cloud three-dimensional crystals database, as copied in the data set Massive Atomic Diversity"}, "values": {"band_gap_eV": 4.31, "gap_type": "direct", "least_direct_gap_eV": 4.31, "sizes_of_the_largest_moments_within_atomic_spheres_μB": {"Cu": 0.74}}, "measured": ["Measured: band gap 3.47 eV (dehydrated dioptase type, powder, 300 K, UV-VIS reflectance)."], "ground_state": {"method": "r²SCAN", "program": "dft", "energy_above_hull_meV_per_atom": 53, "band_gap_eV": 1.76, "magnetic_order": "antiferromagnetic"}, "notes_on_the_results": {"notes": ["The remaining notes are on the crystal's structure and ground state.", "Another structure of this formula, a measured one (COD 1539510) in space group Pmma, lies 17 meV per atom below the crystal."]}, "run_times": {"this_property": ["HSE06 single point (60 atoms, 2×2×2 k-mesh, spin-polarised): 13 min on 32 vCPUs (AMD EPYC)."]}}